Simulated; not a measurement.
{"formula": "MgWO4", "space_group": "Pbcn", "property": "electronic permittivity and Born charges", "method": {"name": "HSE06 perturbation theory, with the ions held, on the structure from r²SCAN", "program": "dft", "known_error": "In our tests of HSE06 on 19 crystals without moments, the electronic permittivity was typically 2% from the measured one, and at worst 35% too low."}, "notes": ["The indices and the reflectance, at normal incidence, hold well below the gap and above the vibrations, and the polarisability is by Clausius and Mossotti's relation. A single permittivity is a mean over directions, and the single index and the reflectance follow from the mean electronic permittivity. The principal indices are listed lowest first, and the birefringence is their spread.", "Tensors have x along a and y in the plane of a and b, and a Born tensor is that of the atom at its site's listed position, with a row for each direction of the field. An element's sites are numbered in the structure's order.", "The structure's stability wasn't tested in HSE06.", "The values leave out spin–orbit coupling.", "The remaining notes are on the crystal's structure and ground state.", "In a wide-gap oxide of Ti, V, Nb, Ta, Mo or W, the gap in r²SCAN is typically 0 to 15% below the measured edge of absorption, by our tests."], "caution": "The crystal's structure or ground state is in some doubt; see the notes after the results.", "values": {"electronic_permittivity": 3.97, "refractive_index": 1.99, "principal_refractive_indices": [1.937, 1.988, 2.051], "birefringence": 0.114, "reflectance_below_the_gap": 0.11, "electronic_polarisability_Å3_per_formula_unit": 7.95, "electronic_permittivity_tensor": [[4.2, 0, 0], [0, 3.95, 0], [0, 0, 3.75]], "born_charges_e": [{"site": "Mg", "mean": 2.49, "tensor": [[2.33, -0.75, -0.24], [0.31, 2.04, -0.19], [0.59, 0.14, 3.08]]}, {"site": "W", "mean": 6.12, "tensor": [[7.06, 0, 1.07], [0, 6.44, 0], [-0.66, 0, 4.85]]}, {"site": "O1", "mean": -2.02, "tensor": [[-1.8, 0.1, 0.74], [0.07, -1.58, -0.31], [0.91, -0.44, -2.68]]}, {"site": "O2", "mean": -2.28, "tensor": [[-2.89, 1.68, 0.66], [1.64, -2.66, -0.44], [0.43, -0.23, -1.29]]}]}, "measured": ["Measured on MgWO4 (P2/c): refractive index 2.0478 (at 633 nm, middle principal value, prism coupler).", "Measured on MgWO4 (P2/c): refractive index 2.016 (at 1064 nm, middle principal value, prisms).", "Measured on MgWO4 (P2/c): refractive index 2.167 (at 1064 nm, greatest principal value, prisms)."], "structure": {"cell": {"a": 4.691, "b": 5.733, "c": 9.952}, "sites": [["Mg", "4a", 0, 0, 0], ["W", "4c", 0, 0.3546, 0.25], ["O", "8d", 0.1941, 0.2765, 0.0953], ["O", "8d", 0.2425, 0.0484, 0.3258]], "relaxed_in": "r²SCAN", "starting_structure": "a calculated one from the Alexandria database"}, "ground_state": {"method": "r²SCAN", "program": "dft", "energy_above_hull_meV_per_atom": 49, "magnetic_order": "none"}, "notes_on_the_results": {"notes": ["The remaining notes are on the crystal's structure and ground state.", "The crystal lies 49 meV per atom above another structure of this formula, a measured one (COD 9013903) in space group P2/c."]}, "run_times": {"this_property": ["HSE06 single point (24 atoms, 12 k-points): 14 s on 16 vCPUs (Intel Xeon).", "HSE06 DFPT permittivity and Born charges with their ground state (24 atoms, 12 k-points, further k-points of its own for the field's response): 54 s on 16 vCPUs (AMD EPYC).", "Together these used 18 vCPU-minutes."]}}